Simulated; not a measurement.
{"formula": "YHIBr", "space_group": "R3m", "property": "electric field gradients and quadrupole couplings", "method": {"name": "r²SCAN+rVV10", "program": "dft", "known_error": "In our tests on 74 crystals, 83 quadrupole couplings of various elements lay typically 10% from the measured ones, and within 25% four times in five, though small ones can be far off."}, "notes": ["The gradients are for atoms at rest. Vzz is the tensor's principal value of largest size. A coupling is the size of eQVzz/h, for the isotope's tabulated quadrupole moment Q (Stone, IAEA, INDC(NDS)-0833, 2021).", "Spin–orbit coupling is left out, which can move the gradients at and beside I. In our tests it moved some heavy elements' by next to nothing, and Bi's in Bi₂Se₃ by over half.", "Our tests had no ²H.", "The remaining notes are on the crystal's structure and ground state.", "The gap of a halide in r²SCAN+rVV10 is typically 25 to 35% too narrow, by our tests.", "With spin–orbit coupling a gap in r²SCAN+rVV10 is usually too narrow, so it needn't be nearer the real one than the gap without."], "values": {"sites": {"Y": {"Vzz_1e21_V_per_m2": 3.83, "asymmetry": 0.0}, "H": {"Vzz_1e21_V_per_m2": -0.43, "asymmetry": 0.0, "isotope": "2H", "quadrupole_coupling_size_MHz": 0.03, "highest_NQR_line_MHz": 0.022}, "I": {"Vzz_1e21_V_per_m2": 11.4, "asymmetry": 0.0, "isotope": "127I", "quadrupole_coupling_size_MHz": 189, "highest_NQR_line_MHz": 56.7}, "Br": {"Vzz_1e21_V_per_m2": 3.28, "asymmetry": 0.0, "Vzz_axis": "along c", "isotope": "79Br", "quadrupole_coupling_size_MHz": 24.5, "highest_NQR_line_MHz": 12.2}}}, "structure": {"cell": {"a": 3.905, "c": 22.11}, "sites": [["Y", "3a", 0, 0, 0], ["H", "3a", 0, 0, 0.3347], ["I", "3a", 0, 0, 0.7635], ["Br", "3a", 0, 0, 0.5818]], "relaxed_in": "r²SCAN+rVV10", "starting_structure": "a calculated one from the Alexandria database"}, "ground_state": {"method": "r²SCAN+rVV10", "program": "dft", "energy_above_hull_meV_per_atom": 7, "magnetic_order": "none"}, "notes_on_the_results": {"notes": ["By Löwdin's projections, Br's p orbital along the axis of Vzz holds 1.77 electrons, and the two across it 1.79 each on average. These counts move charge from anions to cations, so they compare only between sites with like neighbours, and to about 0.03 electron. In our tests an imbalance of under 0.2 electron followed the gradient poorly."]}, "run_times": {"this_property": ["r²SCAN+rVV10 single point with electric field gradients (4 atoms, 400 k-points): 5 s on 4 vCPUs (AMD EPYC).", "r²SCAN+rVV10 single point (4 atoms, 400 k-points): 5 s on 4 vCPUs (AMD EPYC).", "Together these used 40 vCPU-seconds."]}}